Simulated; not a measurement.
{"formula": "TaMoFe4", "space_group": "F-43m", "property": "orbital make-up of the electronic states", "method": {"name": "r²SCAN, with Löwdin's projections of the states", "program": "our DFT code", "known_error": "In our tests on 61 crystals, our DFT code and VASP agreed within 0.05 eV on a centre and 1 point on a share nine times in ten, but another choice of orbitals often changes a share by 10 to 60% of itself, and typically moves a centre by 0.1 eV, or by 0.3 for an early metal's d and 0.7 for a metal's p."}, "notes": ["Our DFT code projects the states on free atoms' orbitals, made orthogonal by Löwdin's method, and our own script averages over energy, so counts and shares are approximate.", "A shell's centre is the mean energy of the middle 80% of its filled states, over all its element's atoms, and its marks are the means around their 10% and 90% points. Its count includes its share of the bonds, so a formally empty shell has one too.", "Energies are from the Fermi level, and states are counted down to −12 eV, or −17 for Ta 5d and Mo 4d. A shell may have gaps between its marks, so its centre is a mean and needn't be a level. Weight in a distant band can pull a mark far out, and the centre too.", "Densities of states are of both spins, and are converged to about 5%, except beside narrow peaks and in dips. Those at the Fermi level are averaged over about 0.1 eV, so beside a steep edge they take in its tail.", "The rest of the states lies in shells that aren't named, such as most elements' outer s, or in no orbital, as between the atoms. Most metals' empty p shells aren't projected on, so their neighbours' counts and shares take in part of that weight.", "These states are calculated without spin–orbit coupling, which would split Ta 5d.", "The remaining notes are on the crystal's structure and ground state.", "r²SCAN puts the magnetic metals Cr, Fe and Co too low in energy beside many of their compounds, so one that has been made can seem unstable, most of all where that element is among its competing phases.", "r²SCAN can give a metal moments that are too large, or that the real one lacks, and can choose the wrong order."], "structure": {"cell": {"a": 6.82}, "sites": [["Ta", "4a", 0, 0, 0], ["Mo", "4c", 0.25, 0.25, 0.25], ["Fe", "16e", 0.6247, 0.6247, 0.6247]], "relaxed_in": "r²SCAN", "starting_structure": "a calculated one from the Alexandria database"}, "values": {"filled_shells": {"Ta 5d": {"electrons_per_atom": 4.0, "centre_eV": -2.52, "lower_mark_eV": -4.8, "upper_mark_eV": -0.7}, "Mo 4d": {"electrons_per_atom": 5.4, "centre_eV": -2.26, "lower_mark_eV": -4.7, "upper_mark_eV": -0.5}, "Fe 3d": {"electrons_per_atom": 6.7, "centre_eV": -2.73, "lower_mark_eV": -4.7, "upper_mark_eV": -1.0}}, "states_at_the_fermi_level_per_eV_per_atom": 0.55, "mean_states_per_eV_per_atom_in_ranges_from_the_fermi_level": {"−1.5 to 0 eV": 1.09, "−0.3 to 0 eV": 0.47, "0 to 0.3 eV": 0.83, "0 to 1.5 eV": 0.82}, "shares_at_the_fermi_level_percent": {"Fe 3d": 57, "Mo 4d": 23, "Ta 5d": 13, "the rest": 7}, "states_at_the_fermi_level_per_eV_per_atom_of_its_element": {"Ta 5d": 0.43, "Mo 4d": 0.77, "Fe 3d": 0.47}}, "ground_state": {"method": "r²SCAN", "program": "our DFT code", "energy_above_hull_meV_per_atom": 77, "magnetic_order": "ferromagnetic"}, "notes_on_the_results": {"notes": ["Within 1.5 eV of the Fermi level the density of states, per eV and atom and averaged over about 0.1 eV, is highest (1.93) at −1.35 eV. It stays above half of that from −2.63 to −0.93 eV, which reaches beyond those 1.5 eV. Within 1.5 eV of the Fermi level it is lowest (0.43) at +1.20 eV."]}, "run_times": {"this_property": ["Our DFT code, r²SCAN single point with density of states (6 atoms, 9×9×9 k-mesh, 17×17×17 k-mesh for the density of states, spin-polarised): 93 s on 4 vCPUs (Intel Xeon)."]}}